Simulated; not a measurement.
{"formula": "TlAgTeF6", "space_group": "P3", "property": "effective masses", "method": {"name": "r²SCAN without spin–orbit coupling or phonons, as the bare bands' conductivity masses, averaged over each edge's carriers at 300 K", "program": "The DFT code and BoltzTraP2 26.3.1", "known_error": "We have no test on bands as narrow as its holes', whose masses depend strongly on the functional, and whose real carriers often hop as small polarons, while in our tests the electrons' masses of 12 semiconductors were 8% off HSE06's."}, "notes": ["A carrier's mass is the harmonic mean over directions.", "The distance to the next band is the least at one k-point, among the states within 0.1 eV of the edge.", "Spin–orbit coupling on its heavy atoms can change the masses markedly.", "Coordinates of k are in the reciprocal axes of the conventional cell.", "The remaining notes are on the crystal's structure and ground state.", "r²SCAN puts Cu's and Ag's filled d levels too high, so such a compound's gap is typically 1 to 2 eV too narrow, and can close.", "With spin–orbit coupling a gap in r²SCAN is usually too narrow, so it needn't be nearer the real one than the gap without."], "caution": "Some of these results are doubtful; see the notes after them.", "structure": {"cell": {"a": 6.425, "c": 4.305}, "sites": [["Tl", "1a", 0, 0, 0], ["Ag", "1b", "1/3", "2/3", 0.468], ["Te", "1c", "2/3", "1/3", 0.4325], ["F", "3d", 0.3177, 0.0178, 0.5484], ["F", "3d", 0.4606, 0.3736, 0.1364]], "relaxed_in": "r²SCAN", "starting_structure": "a calculated one from the Alexandria database"}, "values": {"electron_mass_mₑ": 1.1, "electron_masses_by_direction_mₑ": {"in the ab plane": 1.2, "along c": 1.1}, "electron_density_of_states_mass_mₑ": 1.8, "effective_density_of_conduction_states_at_300_K_per_cm3": 5.9e+19, "conduction_bottom_at": "near k = (0.33, 0.33, 0.01)", "distance_to_the_next_conduction_band_eV": 1.22, "hole_mass_mₑ": 12, "hole_masses_by_direction_mₑ": {"in the ab plane": 12, "along c": 13}, "hole_density_of_states_mass_mₑ": 18, "effective_density_of_valence_states_at_300_K_per_cm3": 1.9e+21, "valence_top_at": "L", "distance_to_the_next_valence_band_eV": 0.03}, "ground_state": {"method": "r²SCAN", "program": "dft", "energy_above_hull_meV_per_atom": 57, "magnetic_order": "none"}, "notes_on_the_results": {"notes": ["HSE06 puts the valence top at Γ, so the holes' masses may differ from these.", "With spin–orbit coupling the valence top is at H, so the holes' masses may differ from these.", "The remaining notes are on the crystal's structure and ground state.", "The crystal's relaxation began in space group P1 with 9 atoms in the primitive cell, and ended within 0.03 Å of the higher symmetry of space group P3."]}, "run_times": {"this_property": ["r²SCAN single point with band energies, 5 runs (9 atoms, 72 k-points): from 5 s (bands at 265 k-points) to 25 s (bands at 286 k-points) on 16 vCPUs, summing to 68 s.", "r²SCAN single point with band energies (9 atoms, 72 k-points, bands at 2 k-points): 15 s on 4 vCPUs (Intel Xeon).", "BoltzTraP2, band interpolation and Boltzmann transport (9 atoms, 4 bands, 723 irreducible k-points): 17 s on 4 vCPUs (AMD EPYC).", "Together these used 20 vCPU-minutes."]}}